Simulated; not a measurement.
{"formula": "MgNb2C", "space_group": "P6_3/mmc", "property": "optical response and colour of a metal", "method": {"name": "r²SCAN", "program": "dft", "known_error": "In our tests on 21 metals, its reflectance near 633 nm missed the measured one by 4 percentage points in the median, but by 19 to 28 in copper, TiN and AuAl₂, and in an earlier test by 38 in VN."}, "notes": ["The spectrum is that of independent particles, without local fields or spin–orbit coupling. The free electrons' damping isn't calculated, but taken as 0.1 eV. The transitions between bands are smeared by 0.1 eV, and their lifetimes, which would smooth peaks and dips, are left out.", "A reflectance is a flat surface's at normal incidence, and the colour is that of its mirror reflection in daylight. They and ε are means over polarisations. The film is free-standing and has that mean ε, and the sunlight is AM1.5G. The sphere is far smaller than the wavelength, and a value for a range is a mean over photon energy.", "The lowest plasmon is taken as the first energy at which ε₁ rises through zero with an ε₂ under 2, or under 5 if that zero is sharp. The strongest peak of energy loss can lie far higher. Over 8 eV ε₁ often grazes zero, so the plasmon can be many eV wide, and another zero could have counted. Its energy hasn't been tested against measurement."], "values": {"unscreened_plasma_energy_of_free_electrons_eV": 2.41, "least_unscreened_plasma_energy_over_polarisations_eV": 2.28, "polarisation_of_plasmon_and_onset": "along c", "lowest_plasmon_eV": 12.32, "interband_onset_eV": null, "reflectance_percent": {"450 nm": 42, "550 nm": 52, "633 nm": 53, "650 nm": 53}, "permittivity_at_633_nm": {"ε1": 0.47, "ε2": 18}, "interband_ε2": {"0.5 eV": 75, "0.75 eV": 53, "1 eV": 36, "1.25 eV": 27, "1.5 eV": 26, "2 eV": 17, "3 eV": 11, "5 eV": 9.3}, "colour_CIELAB": {"L*": 76, "a*": 1, "b*": 10, "C*": 10}, "sunlight_absorbed_by_an_opaque_piece_percent": 46, "daylight_through_a_10_nm_film_percent": 29, "width_of_hyperbolic_range_eV": 0.0, "absorption_of_a_small_sphere_in_water_um2_per_um3": {"400 to 700 nm": 17, "700 to 1350 nm": 5.5}, "mean_interband_ε2_from_800_to_2500_nm": 41}, "structure": {"cell": {"a": 3.146, "c": 14.947}, "sites": [["Mg", "2c", "1/3", "2/3", 0.25], ["Nb", "4f", "1/3", "2/3", 0.5806], ["C", "2a", 0, 0, 0]], "relaxed_in": "r²SCAN", "starting_structure": "a calculated one from the Alexandria database"}, "ground_state": {"method": "r²SCAN", "program": "dft", "energy_above_hull_meV_per_atom": 98, "magnetic_order": "none"}, "notes_on_the_results": {"notes": ["The free electrons' plasma energy is 2.41 eV (2.3 across c and 2.7 along c). The plasmon is given for light polarised along c, where the crystal conducts best. That polarisation's ε₁ first rises through zero at 1.40 eV, but with an ε₂ of 20 that is too damped to count as a plasmon. The lowest zero that is sharp, or has little loss, is the plasmon at 12.32 eV.", "Up to 8 eV, the mean ε₂ of the transitions between bands has local peaks of 14 at 3.6 eV, 13 at 4.4 eV, 12 at 5.4 eV and 10 at 7.0 eV. For light polarised along c, the ε₂ of the transitions between bands is already over 1 at 0.3 eV, the lowest energy that is looked at, so no onset is given. A clear window, in which it stays under 1 just above the plasmon, is looked for only where the plasmon lies under 5 eV.", "At 633 nm, by axis, ε is −3.6 + 18i across c and 8.6 + 16i along c. Depending on the polarisation, it reflects 56% across c and 45% along c, a contrast of 11 points.", "Between 0.5 and 5 eV, a small sphere of it in water absorbs with its most prominent peak at 4.00 eV, where its cross-section for each volume is 33 μm² per μm³ and ε is 0.81 + 7.0i for the polarisation that absorbs most. By 5 eV that cross-section has risen further, to 46. The sphere's plasmon needs ε₁ near −3.5 and a small ε₂.", "From 1.46 eV to 2.22 eV, ε₁ is negative for one polarisation and positive for another, and that is the widest of several such stretches. But to count as hyperbolic it has to be larger in size than ε₂ in both, and no such range is 0.05 eV wide. Within that stretch it comes nearest at 2.12 eV, where ε is −3.1 + 14i across c and 7.4 + 24i along c."]}, "run_times": {"this_property": ["r²SCAN single point with independent-particle optics (8 atoms, 588 k-points, 101 bands, k·p interpolation between the k-points): 62 s on 4 vCPUs (Intel Xeon)."]}}